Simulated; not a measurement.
{"formula": "NaOsH2Br8", "space_group": "C2/m", "property": "electric field gradients and quadrupole couplings", "method": {"name": "r²SCAN+rVV10", "program": "dft", "known_error": "These runs use the DFT code's usual PAW data, as the ground state did."}, "notes": ["The gradients are for atoms at rest. Vzz is the tensor's principal value of largest size. A coupling is the size of eQVzz/h, for the isotope's tabulated quadrupole moment Q (Stone, IAEA, INDC(NDS)-0833, 2021). A site's number counts its element's sites in the structure's order.", "Spin–orbit coupling is left out, which can move the gradients at and beside Os. In our tests it moved some heavy elements' by next to nothing, and Bi's in Bi₂Se₃ by over half.", "We haven't compared a gradient at Os with measurement, so the known error doesn't cover it.", "The gradients are those of the magnetic state, whose order, uneven filling of the orbitals or slight distortion can give a site a gradient or an asymmetry that the structure's symmetry forbids. Where it makes a site's atoms differ, the largest is given. An NQR line leaves out the hyperfine field of that order, which would split it.", "Our tests had no ²H.", "The gradient at Os depends on how its open d shell is filled, which spin–orbit coupling, left out here, can change. In our tests on four salts of Fe with nearly degenerate d orbitals, the splittings were mostly 1.6 to 3 times too large.", "The remaining notes are on the crystal's structure and ground state.", "Without a U, the gap in r²SCAN+rVV10 of a compound with moments on an open d shell can be several times too narrow.", "The magnetic orders were compared without spin–orbit coupling, which is strong on Os, and can change which is lowest.", "r²SCAN+rVV10 can choose the wrong magnetic order, or give one to a crystal that really has none."], "values": {"sites": {"Na": {"Vzz_1e21_V_per_m2": -0.32, "asymmetry": 0.03, "isotope": "23Na", "quadrupole_coupling_size_MHz": 0.796, "highest_NQR_line_MHz": 0.398}, "Os": {"Vzz_1e21_V_per_m2": -6.8, "asymmetry": 0.74, "Vzz_axis": "along a (towards a neighbouring Br)", "isotope": "189Os", "quadrupole_coupling_size_MHz": 141, "highest_NQR_line_MHz": 76.9}, "H": {"Vzz_1e21_V_per_m2": 1.57, "asymmetry": 0.04, "isotope": "2H", "quadrupole_coupling_size_MHz": 0.109, "highest_NQR_line_MHz": 0.083}, "Br1": {"Vzz_1e21_V_per_m2": 37.9, "asymmetry": 0.17, "isotope": "79Br", "quadrupole_coupling_size_MHz": 283, "highest_NQR_line_MHz": 142}, "Br2": {"Vzz_1e21_V_per_m2": 61.1, "asymmetry": 0.17, "isotope": "79Br", "quadrupole_coupling_size_MHz": 456, "highest_NQR_line_MHz": 229}, "Br3": {"Vzz_1e21_V_per_m2": 40.9, "asymmetry": 0.18, "isotope": "79Br", "quadrupole_coupling_size_MHz": 305, "highest_NQR_line_MHz": 153}}}, "structure": {"cell": {"a": 10.314, "b": 7.74, "c": 8.004, "beta": 92.36}, "sites": [["Na", "2a", 0, 0, 0], ["Os", "2c", 0, 0, 0.5], ["H", "4i", 0.2744, 0, 0.8039], ["Br", "4i", 0.2387, 0, 0.5071], ["Br", "4i", 0.2885, 0, 0.9852], ["Br", "8j", 0.0031, 0.2296, 0.715]], "relaxed_in": "r²SCAN+rVV10", "starting_structure": "a calculated one from the Alexandria database"}, "ground_state": {"method": "r²SCAN+rVV10", "program": "dft", "energy_above_hull_meV_per_atom": 8, "magnetic_order": "antiferromagnetic"}, "notes_on_the_results": {"notes": ["By Löwdin's projections in the DFT code, Os's d orbitals hold 6.32 electrons, and dxy + dx²−y² − (dxz + dyz)/2 − dz² is −0.07, with z along the axis of Vzz. These counts move charge from anions to cations, so they compare only between sites with like neighbours, and to about 0.03 electron. A positive imbalance makes Vzz more positive, but uneven p orbitals, which aren't counted, often outweigh it.", "The remaining notes are on the crystal's structure and ground state.", "The crystal's relaxation began in space group P-1 with 12 atoms in the primitive cell, and ended within 0.03 Å of the higher symmetry of space group C2/m."]}, "run_times": {"this_property": ["r²SCAN+rVV10 single point with electric field gradients (24 atoms, 72 k-points, spin-polarised): 37 s on 16 vCPUs (Intel Xeon).", "r²SCAN+rVV10 single point (24 atoms, 72 k-points, spin-polarised): 74 s on 16 vCPUs (Intel Xeon).", "Together these used 30 vCPU-minutes."]}}